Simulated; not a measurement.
{"formula": "PbGa2Cl2F6", "space_group": "P-3m1", "property": "relaxed structure and formation energy", "method": {"name": "r²SCAN+rVV10", "program": "dft", "known_error": "On layered crystals in our tests, it missed measured formation enthalpies by 0.08 eV per atom and volumes by 1.9% on average; but in 131 F-rich crystals, r²SCAN+rVV10, mostly without a U, made every volume smaller than the measured one, by 6% on average. Its competing phases and elements may have used any of our builds. Put on one zero, their energies agreed within 0.13 meV per atom in nine of ten, but about one magnetic run in fifty ended in another state."}, "notes": ["A learned potential took the relaxation's first steps, and DFT finished it. No distortion of lower symmetry was looked for, except any that an order of spins or orbitals brings, so the crystal may be unstable against one.", "The values with spin–orbit coupling rest on a further run, with no atom moved. All the others leave it out. In our tests on four compounds of Pb, formation energies lay 0.12 eV per atom below measured enthalpies on average without the coupling, and 0.03 below with it.", "The hull is built from a list of measured and predicted phases of these elements, in the same method. Most of those were relaxed by a learned potential and then loosely by DFT, which in a few left the potential's cell as it was.", "Without spin–orbit coupling, which lowers free atoms of Tl, Pb, Bi and Po, the cohesive energy is too high.", "Our list of phases has no other structure of this formula, so none was compared.", "Without spin–orbit coupling, the gap in r²SCAN+rVV10 of a halide of Tl or Pb is typically about 10% too narrow.", "With spin–orbit coupling a gap in r²SCAN+rVV10 is usually too narrow, so it needn't be nearer the real one than the gap without."], "values": {"formation_energy_eV_per_atom": -2.393, "energy_above_hull_meV_per_atom": 147, "cohesive_energy_eV_per_atom": 3.95, "band_gap_eV": 5.2, "gap_is_direct": true, "least_direct_gap_eV": 5.2, "density_g_per_cm3": 3.98, "volume_Å3_per_atom": 20.16, "magnetic_order": "none", "formation_energy_with_spin_orbit_eV_per_atom": -2.356, "band_gap_with_spin_orbit_eV": 4.82, "least_direct_gap_with_spin_orbit_eV": 4.82, "dimensions_of_bonding": 2, "is_polar": false, "nearest_neighbours_Å": {"Ga–F": 1.79, "Ga–Cl": 2.13, "Pb–F": 2.44}, "neighbours": {"Pb": "6 F at 2.44 Å [PbF₆ octahedron, angles 83 to 97°]", "Ga": "3 F at 1.79 Å and 1 Cl at 2.13 Å [GaF₃Cl tetrahedron, angles 106 to 113°]", "Cl": "1 Ga at 2.13 Å", "F": "1 Ga at 1.79 Å and 1 Pb at 2.44 Å (Ga–F–Pb 173°)"}, "lowest_mixture_of_other_formulas": [{"formula": "GaF3", "space_group": "R-3c", "share_of_atoms": 0.727, "formation_energy_eV_per_atom": -2.944, "structure_is_from": "the Materials Project"}, {"formula": "PbCl2", "space_group": "Pnma", "share_of_atoms": 0.273, "formation_energy_eV_per_atom": -1.464, "structure_is_from": "the Materials Project"}], "energy_above_that_mixture_meV_per_atom": 147}, "structure": {"cell": {"a": 6.495, "c": 6.071}, "sites": [["Pb", "1a", 0, 0, 0], ["Ga", "2d", "1/3", "2/3", 0.3184], ["Cl", "2d", "1/3", "2/3", 0.6688], ["F", "6i", 0.1869, 0.8131, 0.2032]], "relaxed_in": "r²SCAN+rVV10", "before_relaxation": {"source": "a calculated one from the Alexandria database", "space_group": "P-3m1", "cell": {"a": 6.587, "c": 6.537}, "sites": [["Pb", "1a", 0, 0, 0], ["Ga", "2d", "1/3", "2/3", 0.3014], ["Cl", "2d", "1/3", "2/3", 0.6279], ["F", "6i", 0.1869, 0.8131, 0.1906]]}}, "notes_on_the_results": {"notes": ["Through its 6 F, Pb shares corners with 6 Ga. Through its 1 Cl and 3 F, Ga shares corners with 3 Pb.", "The strongest bonds, judged by their lengths, form layers, and the shortest contact between those is Cl–F at 3.35 Å.", "The formation energy is relative to fcc Pb, α-Ga, Cl₂ molecules and F₂ molecules.", "No moments survive from a start with parallel spins.", "The band gap is direct, at A."]}, "run_times": {"relaxation_and_ground_state": ["The learned potential PET-MAD, first guess at the structure, which DFT may not use (11 atoms): 13 s on 4 vCPUs (Intel Xeon).", "r²SCAN+rVV10 single point, 2 runs (11 atoms): 8 s (36 k-points) and 13 s (48 k-points, spin-polarised) on 4 vCPUs (Intel Xeon).", "r²SCAN+rVV10 relaxation, 2 runs (11 atoms, 48 k-points): 14 s (2 steps) and 28 s (10 steps) on 4 vCPUs (Intel Xeon).", "r²SCAN+rVV10 relaxation (11 atoms, 180 k-points, 2 steps): 7 s on 16 vCPUs (Intel Xeon).", "r²SCAN+rVV10 single point with band energies (11 atoms, 48 k-points, bands at 59 k-points): 4 s on 16 vCPUs (Intel Xeon).", "r²SCAN+rVV10 single point with band energies (11 atoms, 48 k-points, bands at 11 k-points): 10 s on 4 vCPUs (Intel Xeon).", "r²SCAN+rVV10+SOC single point with band energies, 2 runs (11 atoms, 36 k-points): 9 s (bands at 9 k-points) and 11 s (with a search for the band edges over many further k-points) on 16 vCPUs (Intel Xeon).", "Together these used 14 vCPU-minutes."]}}